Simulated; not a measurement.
{"title": "SiH₂CH₃* → SiH₂* + CH₃*, at neighbouring atoms of two dimers in one row (Ge–SiH₂CH₃ and Ge–H) on Ge(001)-2×1", "sort": "decomposition of an adsorbed fragment", "process": "epitaxy on Ge from the vapour, or its doping, pretreatment or contamination", "equation": "SiH₂CH₃* → SiH₂* + CH₃*", "surface": "Ge(001)-2×1: rows of dimers, eight to a cell. It is clean but for the reacting site. The site is neighbouring atoms of two dimers in one row (Ge and Ge), of which the first bears SiH₂CH₃ and the second H. In the equation, * marks a group on the surface.", "series": [{"series": "decomposition of an adsorbed fragment, as the site changes (reaction: SiH₂CH₃* → SiH₂* + CH₃*; crystal: Ge; face: (001)-2×1; cover of the other sites: none; other atom's group: H)", "what_changes": "the site", "here": "at neighbouring atoms of two dimers in one row (Ge–SiH₂CH₃ and Ge–H)"}, {"series": "decomposition of an adsorbed fragment, as the reaction changes (crystal: Ge; face: (001)-2×1; cover of the other sites: none; site: neighbouring atoms of two dimers in one row; other atom's group: H)", "what_changes": "the reaction", "here": "SiH₂CH₃* → SiH₂* + CH₃*, at neighbouring atoms of two dimers in one row (Ge–SiH₂CH₃ and Ge–H)"}, {"series": "decomposition of an adsorbed fragment, as the crystal changes (reaction: SiH₂CH₃* → SiH₂* + CH₃*; face: (001)-2×1; cover of the other sites: none; site: neighbouring atoms of two dimers in one row; other atom's group: H)", "what_changes": "the crystal", "here": "Ge, at neighbouring atoms of two dimers in one row (Ge–SiH₂CH₃ and Ge–H)"}], "method": {"slab": "The slab has 7 atomic layers, and was built at the bulk's r²SCAN+rVV10 lattice constants. Its lowest two layers are held, as is the underside's ending of H. The top's reconstruction and cover were chosen, and weren't tested against others. For this record DFT relaxed all but the 64 held atoms of the slab's 152 (Ge₁₁₂SiCH₃₈), in a periodic cell of 16.00 by 16.00 Å at 90° (2.56 nm²) that is 27.5 Å high.", "dft": "Plane-wave PAW DFT in our DFT code, with a cutoff of 510 eV (around which the plane waves fade out), the single k-point (0.25, 0.25), Gaussian smearing of 0.02 eV and a dipole correction. Structures were converged on r²SCAN+rVV10's own forces, to 0.03 eV/Å unless a doubt says otherwise, by our optimiser, in which a learned potential only chooses the next point. Each energy is then a single point with a search for lower electronic states, magnetic ones included. The values in HSE06-D3(BJ), rev-vdW-DF2 and RPBE are such single points on r²SCAN+rVV10's structures, and not those methods' own minima or saddles. RPBE has no dispersion term, so can put a state that dispersion binds, as it does a large adsorbed molecule, far too high.", "search": "Paths were searched with the potential PET-MAD (PET-MAD-S 1.6, learned from r²SCAN without spin), with D3(BJ) added. From 5 choices of reacting atoms it relaxed 298 poses with the bonds half made, tried to climb from 19 of them to saddles, and drove the bonds from 30 other starts, and found 25 paths, repeats included. The choices were of these sorts: the group's CH₃ moves to a surface Ge atom that is bonded to its site, and its Si atom bonds to a surface Ge atom that is bonded to its site; the group's CH₃ moves to a surface Ge atom that is bonded to its site, and its Si atom bonds to a surface Ge atom that is two bonds from its site; the group's CH₃ moves to a surface Ge atom that is two bonds from its site, and its Si atom bonds to a surface Ge atom that is bonded to its site; the group's CH₃ moves to a surface Ge atom that is three or more bonds from its site, and its Si atom bonds to a surface Ge atom that is bonded to its site; the group's CH₃ moves to a surface Ge atom that is three or more bonds from its site, and its Si atom bonds to a surface Ge atom that is two bonds from its site. 3 of the lowest paths were then tried in DFT. A path, or another reaction altogether, may exist.", "zero_point_terms": "They are harmonic, from the vibrations of 15 atoms at and around the reacting bonds, with all the others held. Each is for r²SCAN+rVV10's own states, and needn't suit a method whose value is between others.", "warnings": "The optimiser's points go through the program's interface for dynamics, which can warn of a trajectory's energy whenever the search jumps to an unrelated structure. A real change of electronic state at a given structure shows against its single point, and is then listed as a doubt."}, "known_errors": ["This sort of step missed our check against measurements. Against a barrier that we estimated from the measured lifetime of SiH₃ on Si(001) and an assumed prefactor, with zero-point terms added and the lowest of our mechanisms, r²SCAN+rVV10 was 0.34 eV too low (36% of its size). On the same structures the error was 0.34 eV (37%) in HSE06-D3(BJ), 0.53 eV (56%) in rev-vdW-DF2, 0.40 eV (43%) in RPBE.", "In 94 random steps of this kind, a second search with two to four times the tries found a path more than 0.1 eV lower, or one with no barrier, in 6, where barriers averaged 1.0 eV. Six slower ones hadn't ended, and neither search can find a mechanism that wasn't among its routes.", "On our structures, mostly of non-metals, VASP's single points repeated 133 of r²SCAN+rVV10's barriers to 0.008 eV on average (1% of their mean size), and 159 reaction energies to 0.012 eV (1%). A finer k-mesh moved such values by under 0.01 eV on average (under 1%), and by 0.17 eV at most.", "Energies are electronic ones, extrapolated to no smearing, with no zero-point, thermal or entropy terms and no spin–orbit coupling. They hold for this slab and coverage, and the slab's size wasn't varied for this case."], "doubts": ["Some of these results are doubtful; see the notes after them."], "reacting_bonds": {"where_the_product's_search_began": "the group's CH₃ moves to a surface Ge atom that is two bonds from its site, and its Si atom bonds to a surface Ge atom that is bonded to its site", "bonds_to_form": ["C147–Ge7", "Si146–Ge12"], "bonds_to_break": ["Si146–C147"]}, "outcome": "No path for this step was found, so the barrier is unknown. One search ended thus: “The search hadn't ended after 540 DFT calculations.” The surface after the step is the product that the potential put first, relaxed by DFT. The lowest product found is another.", "values": [{"quantity": "barrier", "definition": "No path was found.", "eV": null}, {"quantity": "reaction energy, with further reactions", "definition": "The energy of the surface after the step less that of the surface before the step. It's negative where the step releases energy. It isn't that of the equation as written, since other bonds have changed too (in the surface after the step, Ge11–Ge12 parted).", "eV": {"r²SCAN+rVV10": 0.29, "HSE06-D3(BJ)": 0.42, "rev-vdW-DF2": 0.36, "RPBE": 0.5}, "agreement": "The slab's 3 methods with dispersion agree on the sign, and span 0.13 eV, or 45% of r²SCAN+rVV10's value. RPBE, without dispersion, has the same sign as r²SCAN+rVV10.", "zero_point_term_to_add_eV": {"r²SCAN+rVV10": -0.02}}, {"quantity": "reaction energy to the lowest product found", "definition": "The same equation's energy, to the lowest product of a separate search over sites and conformers, which a learned potential proposed and DFT relaxed. No path to that product was calculated. This case's series take this value. Its route or site, before it relaxed: the group's CH₃ moves to a surface Ge atom that is bonded to its site, and its Si atom bonds to a surface Ge atom that is two bonds from its site. In it Ge7 is bonded to Ge23, Si146, Ge8 and Ge19; Ge12 is bonded to C147, Ge24, Ge28 and Ge11; Si146 is bonded to H152, H151, Ge11 and Ge7; C147 is bonded to H148, H149, H150 and Ge12.", "eV": {"r²SCAN+rVV10": 0.06, "HSE06-D3(BJ)": 0.16, "rev-vdW-DF2": 0.44, "RPBE": 0.44}, "agreement": "The slab's 3 methods with dispersion agree on the sign, and span 0.38 eV. RPBE, without dispersion, has the same sign as r²SCAN+rVV10."}], "notes": ["The search met a form of the surface 0.05 eV below the one that it began from, and energies count from the lower. A state that doesn't share that form may be too high by about as much.", "HSE06-D3(BJ)'s values are less sure, since the program warned of the surface after the step (gap may close)."], "states": {"about": "All of these are r²SCAN+rVV10's, unless a key names another method. An atom's number is its place in the cell, and a bonded neighbour is any atom within about 1.3 times the sum of the covalent radii, which at a saddle can be a mere contact. Energies count from the surface before the step, with any arriving gas far away. Stiff vibrations are the harmonic ones above 1300 cm⁻¹, of the atoms around the reacting bonds alone. Bader's charges are left out where their basins were doubtful, and on a slab with covalent bonds between like atoms, where their signs can mislead. Löwdin's are on another scale, and are too positive by the electrons that their orbitals miss, as their mean shows. A slab's gap and edges are those of the whole thin slab at its k-points, surface states and underside included, so they aren't the material's own. Those points omit Γ, so they can overstate even the slab's gap, and serve only to compare states. The dipole is the whole cell's, and is positive where its positive end is on top.", "in_order": [{"state": "the surface before the step", "is": "a minimum", "energy_eV": 0.0, "lengths_Å": {"C147–Ge7": 5.55, "Si146–Ge12": 4.22, "Si146–C147": 1.87}, "stiff_vibrations_per_cm": [1443, 1449, 2192, 2209, 3017, 3089, 3103], "bonded_neighbours_Å": {"Ge7": "Ge19 2.43, Ge23 2.44, Ge8 2.53", "Ge12": "Ge28 2.42, Ge24 2.43, Ge11 2.50", "Si146": "H152 1.49, H151 1.49, C147 1.87, Ge11 2.38", "C147": "H148 1.09, H149 1.09, H150 1.09, Si146 1.87"}, "loewdin_charges_e": {"Ge7": 0.2, "Ge12": 0.19, "Si146": 0.65, "C147": -0.74, "mean of all atoms": 0.03}, "gap_eV": {"r²SCAN+rVV10": 0.72, "HSE06-D3(BJ)": 1.06}, "band_edges_from_the_vacuum_eV": {"r²SCAN+rVV10": {"highest_filled": -5.05, "lowest_empty": -4.33}, "HSE06-D3(BJ)": {"highest_filled": -5.15, "lowest_empty": -4.08}}, "dipole_e_Å": 0.01}, {"state": "the surface after the step", "is": "a minimum", "energy_eV": 0.29, "lengths_Å": {"C147–Ge7": 1.97, "Si146–Ge12": 2.37, "Si146–C147": 4.55}, "stiff_vibrations_per_cm": [1446, 1449, 2182, 2209, 3032, 3122, 3127], "bonded_neighbours_Å": {"Ge7": "C147 1.97, Ge23 2.45, Ge19 2.46, Ge8 2.57", "Ge12": "Si146 2.37, Ge24 2.41, Ge28 2.42", "Si146": "H152 1.49, H151 1.49, Ge11 2.34, Ge12 2.37", "C147": "H150 1.09, H148 1.09, H149 1.09, Ge7 1.97"}, "loewdin_charges_e": {"Ge7": 0.28, "Ge12": 0.08, "Si146": 0.35, "C147": -0.67, "mean of all atoms": 0.03}, "gap_eV": {"r²SCAN+rVV10": 0.29, "HSE06-D3(BJ)": 0.37}, "band_edges_from_the_vacuum_eV": {"r²SCAN+rVV10": {"highest_filled": -4.99, "lowest_empty": -4.7}, "HSE06-D3(BJ)": {"highest_filled": -4.99, "lowest_empty": -4.62}}, "dipole_e_Å": -0.05, "other_bonds_since_the_reactants": "Ge11–Ge12 parted"}]}, "structures": {"about": "Positions in Å of the reacting groups and the atoms that hold them, with the vacuum along +z. The slab is periodic in its plane, so two bonded atoms may be printed a cell apart. The minima and saddles are r²SCAN+rVV10's.", "the surface before the step": "Ge7 9.00 3.94 14.93; Ge8 11.39 4.00 15.74; Ge11 8.73 8.01 15.30; Ge12 11.19 8.02 14.89; Ge19 8.07 1.83 14.13; Ge23 8.07 6.01 14.04; Ge24 11.91 5.84 14.09; Ge28 11.91 10.21 14.12; Si146 7.89 7.85 17.52; C147 6.02 7.92 17.39; H148 5.55 7.82 18.37; H149 5.71 8.88 16.96; H150 5.65 7.12 16.75; H151 8.33 6.55 18.09; H152 8.42 8.95 18.35", "the surface after the step": "Ge7 8.76 3.94 15.37; Ge8 11.31 4.01 15.66; Ge11 8.34 8.00 15.23; Ge12 11.67 8.01 15.09; Ge19 8.11 1.92 14.14; Ge23 8.03 5.89 14.07; Ge24 11.94 5.84 14.07; Ge28 11.94 10.19 14.07; Si146 10.06 8.02 16.82; C147 7.93 4.00 17.16; H148 8.23 3.12 17.72; H149 6.84 4.02 17.06; H150 8.26 4.89 17.70; H151 10.13 6.78 17.65; H152 10.11 9.26 17.63"}, "notes_on_the_results": {"doubts": ["A further relaxation, which began with an unpaired electron on each lone dangling bond, lowered the lowest product by 0.09 eV in r²SCAN+rVV10, and the values use that form. The way to it wasn't calculated, and any other state with two such bonds may be too high by about as much.", "By the surface after the step, Ge11–Ge12 parted too. The equation doesn't show that, and the energies include it."]}, "run_times": ["relaxations with the learned potential PET-MAD and D3(BJ) (152 atoms): 86 s on 8 vCPUs (Intel Xeon).", "r²SCAN+rVV10 relaxation in our DFT code, with the learned potential PET-MAD choosing the steps, 18 runs (152 to 156 atoms): 157 to 1,009 s each on 16 vCPUs (AMD EPYC, Intel Xeon).", "r²SCAN+rVV10 single point in our DFT code, with a search for lower electronic states, 14 runs (152 atoms): 420 to 1,701 s each on 16 vCPUs (AMD EPYC, Intel Xeon, Intel Xeon 6975P-C).", "search for the step's paths with the learned potential PET-MAD and D3(BJ), 2 runs (152 atoms): 3,592 to 6,869 s each on 16 vCPUs (AMD EPYC).", "r²SCAN+rVV10 search for saddles and their ends in our DFT code, with the learned potential PET-MAD choosing the steps, 2 runs (152 atoms): 27,706 to 34,182 s each on 16 vCPUs (AMD EPYC).", "search for the lowest product with the learned potential PET-MAD and D3(BJ) (152 atoms): 341 s on 16 vCPUs (AMD EPYC).", "rev-vdW-DF2 single point in our DFT code, with a search for lower electronic states, 3 runs (152 atoms): 236 to 854 s each on 16 vCPUs (AMD EPYC, Intel Xeon).", "RPBE single point in our DFT code, with a search for lower electronic states, 3 runs (152 atoms): 175 to 741 s each on 16 vCPUs (AMD EPYC, Intel Xeon).", "HSE06-D3(BJ) single point in our DFT code, with a search for lower electronic states, 3 runs (152 atoms): 44 to 228 s each on one H100.", "r²SCAN+rVV10 force constants by finite differences in our DFT code, 2 runs (152 atoms): 2,416 to 5,903 s each on 16 vCPUs (AMD EPYC, Intel Xeon)."]}